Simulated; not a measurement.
{"title": "On LaCl₃(10-10), one La atom takes 3 OH in exchange for the surface's halide", "sort": "ligand exchange", "process": "A model of a step in thermal atomic layer etching. Materials and reagents are varied systematically, so this pair needn't be a known or workable etch.", "surface": "LaCl₃(10-10). The reacting atom is one of the top La atoms, chosen for its low coordination. It starts with 8 Cl as neighbours, of which no Cl is terminal.", "notation": "Each energy is that of its equation's right side less the left, so it's negative where energy is released. What isn't in square brackets is a gas.", "series": [{"series": "On LaCl₃(10-10), one La atom takes 3 of an anionic ligand in exchange for the surface's halide", "what_changes": "the ligand", "here": "OH"}, {"series": "On LaCl₃(10-10), one La atom takes one OH after another", "what_changes": "their number", "here": 3}, {"series": "On chlorides, heavier halides and chlorinated surfaces, a metal atom takes as many OH as its valence", "what_changes": "the surface", "here": "LaCl₃(10-10)"}], "method": {"slab": "The slab was cut from the crystal, at r²SCAN+rVV10's lattice, as a stoichiometric and nonpolar one whose ending the learned potential PET-MAD chose. Both its sides were relaxed in r²SCAN+rVV10 before its lowest atoms were held. For this record DFT relaxed all but the 24 held atoms of the slab's 96 (La₂₄Cl₇₂), in a periodic cell of 14.92 by 15.09 Å at 60° (1.96 nm²) that is 32.5 Å high.", "dft": "Plane-wave PAW DFT in our DFT code, with a cutoff of 570 eV (around which the plane waves fade out), the Γ point alone, Gaussian smearing of 0.02 eV and a dipole correction. Each gas is one molecule in a box, at the same cutoff. Structures were converged on r²SCAN+rVV10's own forces, to 0.03 eV/Å unless a doubt says otherwise, by our optimiser, in which a learned potential only chooses the next point. Each energy is then a single point with a search for lower electronic states, magnetic ones included. The values in HSE06-D3(BJ), rev-vdW-DF2, RPBE and ωB97M-V are such single points on r²SCAN+rVV10's structures, and not those methods' own minima or saddles. RPBE has no dispersion term, so can put a state that dispersion binds, as it does a large adsorbed molecule, far too high.", "search": "Each changed surface was searched with the potential PET-MAD-S 1.6, learned from r²SCAN without spin, with D3(BJ) added, in 432 to 480 relaxations from random starts, short hot dynamics, ligands placed anew and hops of anions. Only forms in which every ligand is whole and bonded to the reacting atom, and no other metal atom has moved by over 1.6 Å, were counted. Those counts include a deeper search, from new starts and with more moves of anions, for the surface with 2 OH on its La atom and 2 Cl fewer, the surface with 3 OH on its La atom and 3 Cl fewer and the surface without its La atom and 3 Cl. The vacancy was also searched without the limit on moves, which gained 0.1 eV at most. More starts were then made from these states' forms and their relatives' (with other ligands, or more or fewer, on this slab or a like one), and most were first relaxed and ranked with a second learned potential. Such a start led DFT to the given form of [the surface with 3 OH on its La atom and 3 Cl fewer]. This record's counts and times leave out that ranking, and the starts that weren't kept. Molecules' shapes and spins were searched with the learned potential OrbMol-v2. DFT relaxed the lowest one or few of each, and its own lowest is given. A lower form may exist.", "crystal": "The bulk crystal is LaCl₃ in the space group P6_3/m, relaxed in r²SCAN+rVV10, with a 4×4×5 mesh of k-points."}, "known_errors": ["This sort missed our check against the temperatures at which chlorosilanes and TiCl₄ begin to etch fluoride powders, which tests only an order. Over 17 cases, the energy of an atom's whole removal from one flat face in r²SCAN+rVV10 put 28 of 38 like pairs (74%) in the measured order, where the mark was 75% and chance gives 50%. Those cases rest on seven slabs, and no other ligand or sort of surface was tested.", "A search with twice the effort and another seed led DFT to a form of one of the changed surfaces over 0.1 eV lower in 11 of 46 repeated cases (by up to 1.33 eV). Those repeats were made without any deeper search. On halides, slabs with 1.5 to 2.1 times the atoms changed 12 cases' energies by 0.076 eV on average (2.1% of their mean size), and by at most 0.22. VASP, on the same structures and where it found the same total moments, changed 26 cases' energies by 0.035 eV on average (1.3% of their mean size), and by at most 0.18. A finer k-mesh changed 24 cases' energies by 0.007 eV on average (0.2% of their mean size), and by at most 0.08.", "With two or more ligands on the atom, one search alone can miss a far lower form. ", "Molecules and crystals passed our check of the changes between like cases, against measured or tabulated enthalpies, which include the vibrations that these energies lack. r²SCAN+rVV10's mean errors, with their shares of the enthalpies' mean size, were 0.17 eV (5%) for 19 sublimations of halides, 0.10 eV (9%) for 13 gaseous dimers and adducts, 0.31 eV (33%) for 9 gas reactions that each exchange two to four F for Cl (half of it from InF₃ alone) and 0.33 eV (35%) for 4 reactions that form gaseous acetylacetonates. In the first two groups its values mostly lie above the enthalpies. On r²SCAN+rVV10's structures the four shares were 4, 8, 50 and 52% in HSE06-D3(BJ); 11, 10, 39 and 46% in rev-vdW-DF2; 43, 42, 41 and 53% in RPBE; 4, 5, 35 and 24% in ωB97M-V.", "Energies are electronic ones, extrapolated to no smearing, with no zero-point, thermal or entropy terms and no spin–orbit coupling. They hold for this slab and coverage, and the slab's size wasn't varied for this case.", "These are differences between minima. No barrier was calculated, nor any decomposition of the ligands, and each gas is the one written molecule, though some would condense or form larger ones."], "values": [{"quantity": "energy to take up the last ligand from its acid", "definition": "[the surface with 2 OH on its La atom and 2 Cl fewer] + H₂O → [the surface with 3 OH on its La atom and 3 Cl fewer] + HCl", "eV": {"r²SCAN+rVV10": 0.26, "HSE06-D3(BJ)": 0.42, "rev-vdW-DF2": 0.26, "RPBE": 0.15, "ωB97M-V": 0.28}, "agreement": "The 4 methods with dispersion agree on the sign, and span 0.16 eV, or 62% of r²SCAN+rVV10's value. RPBE, without dispersion, has the same sign as r²SCAN+rVV10."}, {"quantity": "energy for the atom to leave with its ligands", "definition": "[the surface with 3 OH on its La atom and 3 Cl fewer] → [the surface without its La atom and 3 Cl] + La(OH)₃", "eV": {"r²SCAN+rVV10": 6.1, "HSE06-D3(BJ)": 5.91, "rev-vdW-DF2": 5.43, "RPBE": 3.6, "ωB97M-V": 6.43}, "agreement": "The 4 methods with dispersion agree on the sign, and span 1.00 eV, or 16% of r²SCAN+rVV10's value. RPBE, without dispersion, has the same sign as r²SCAN+rVV10."}, {"quantity": "energy for the atom to leave as its plain halide", "definition": "[the starting surface] → [the surface without its La atom and 3 Cl] + LaCl₃", "eV": {"r²SCAN+rVV10": 4.93, "HSE06-D3(BJ)": 5.1, "rev-vdW-DF2": 4.51, "RPBE": 2.21, "ωB97M-V": 5.44}, "agreement": "The 4 methods with dispersion agree on the sign, and span 0.93 eV, or 19% of r²SCAN+rVV10's value. RPBE, without dispersion, has the same sign as r²SCAN+rVV10."}, {"quantity": "energy of the whole removal from this site", "definition": "[the starting surface] + 3 H₂O → [the surface without its La atom and 3 Cl] + La(OH)₃ + 3 HCl", "eV": {"r²SCAN+rVV10": 6.98, "HSE06-D3(BJ)": 7.24, "rev-vdW-DF2": 6.28, "RPBE": 4.12, "ωB97M-V": 7.38}, "agreement": "The 4 methods with dispersion agree on the sign, and span 1.10 eV, or 16% of r²SCAN+rVV10's value. RPBE, without dispersion, has the same sign as r²SCAN+rVV10."}, {"quantity": "energy of the whole removal from the bulk crystal", "definition": "[one La atom's share of the bulk crystal] + 3 H₂O → La(OH)₃ + 3 HCl", "eV": {"r²SCAN+rVV10": 5.54, "HSE06-D3(BJ)": 5.8, "rev-vdW-DF2": 4.96, "RPBE": 3.4, "ωB97M-V": 5.73}, "agreement": "The 4 methods with dispersion agree on the sign, and span 0.84 eV, or 15% of r²SCAN+rVV10's value. RPBE, without dispersion, has the same sign as r²SCAN+rVV10."}], "notes": ["With 2 OH, 1 OH lies under the surface, and no way there was calculated. So that state's energy isn't that of binding on top.", "With 3 OH, 2 OH lie under the surface, and no way there was calculated. So that state's energy isn't that of binding on top."], "states": {"about": "All of these are r²SCAN+rVV10's, unless a key names another method. An atom's number is its place in the cell, and a bonded neighbour is any atom within about 1.3 times the sum of the covalent radii. A slab's gap and edges are those of the whole thin slab at its k-points, surface states and underside included, so they aren't the material's own. Where a molecule has no bound empty level, its LUMO is a state of its box. The dipole is the whole cell's, and is positive where its positive end is on top. Numbers differ from state to state. Positions are those of the reacting atom, its ligands and their bonded neighbours, or of the atoms around a vacancy, with the vacuum along +z.", "each": [{"state": "the starting surface", "formula": "La₂₄Cl₇₂", "bonded_neighbours_Å": {"La22": "8 Cl at 2.87 to 3.00"}, "bonds_that_tie_it_to_the_surface_Å": {"La22": [2.87, 2.87, 2.89, 2.93, 2.95, 2.95, 3.0, 3.0]}, "bader_charges_e": {"La22": 2.14}, "gap_eV": {"r²SCAN+rVV10": 4.34, "HSE06-D3(BJ)": 5.71}, "band_edges_from_the_vacuum_eV": {"r²SCAN+rVV10": {"highest_filled": -8.01, "lowest_empty": -3.68}, "HSE06-D3(BJ)": {"highest_filled": -8.57, "lowest_empty": -2.87}}, "dipole_e_Å": -0.01, "positions_Å": "La22 11.19 1.09 16.20; Cl56 10.42 -1.09 14.37; Cl57 13.23 -1.09 16.48; Cl65 12.98 1.09 13.88; Cl75 10.42 3.28 14.37; Cl76 13.23 3.28 16.48; Cl77 8.31 1.09 15.90; Cl85 10.32 -1.09 17.85; Cl89 10.31 3.28 17.85"}, {"state": "the surface with 2 OH on its La atom and 2 Cl fewer", "formula": "La₂₄H₂O₂Cl₇₀", "other_starts_relaxed_by_dft_lie_higher_by_eV": [0.19, 0.35, 0.4], "bonded_neighbours_Å": {"La22": "O97 2.51, O95 2.56, Cl83 2.83, Cl87 2.88, Cl64 2.92, Cl74 2.94, Cl56 3.05, Cl75 3.18"}, "bonds_that_tie_it_to_the_surface_Å": {"La22": [2.83, 2.88, 2.92, 2.94, 3.05, 3.18]}, "ligands'_bonds_to_metal_atoms_Å": ["OH: O95–La13 2.57, O95–La14 2.62, O95–La22 2.56", "OH: O97–La13 2.55, O97–La21 2.60, O97–La22 2.51"], "rise_from_its_starting_place_Å": -0.3, "bader_charges_e": {"La22": 2.18, "O95": -1.3, "O97": -1.3, "sum over the ligands": -1.44}, "gap_eV": {"r²SCAN+rVV10": 4.31, "HSE06-D3(BJ)": 5.72}, "dipole_e_Å": 0.0}, {"state": "the surface with 3 OH on its La atom and 3 Cl fewer", "formula": "La₂₄H₃O₃Cl₆₉", "other_starts_relaxed_by_dft_lie_higher_by_eV": [0.34, 0.39, 0.43, 0.47], "bonded_neighbours_Å": {"La22": "O96 2.47, O98 2.61, O94 2.62, Cl82 2.87, Cl86 2.87, Cl64 2.92, Cl56 3.10, Cl74 3.10"}, "bonds_that_tie_it_to_the_surface_Å": {"La22": [2.87, 2.87, 2.92, 3.1, 3.1]}, "ligands'_bonds_to_metal_atoms_Å": ["OH: O94–La20 2.59, O94–La21 2.54, O94–La22 2.62", "OH: O96–La13 2.55, O96–La21 2.55, O96–La22 2.47", "OH: O98–La13 2.54, O98–La14 2.59, O98–La22 2.61"], "rise_from_its_starting_place_Å": -0.4, "bader_charges_e": {"La22": 2.2, "O94": -1.3, "O96": -1.3, "O98": -1.3, "sum over the ligands": -2.16}, "gap_eV": {"r²SCAN+rVV10": 4.22, "HSE06-D3(BJ)": 5.64}, "band_edges_from_the_vacuum_eV": {"r²SCAN+rVV10": {"highest_filled": -8.01, "lowest_empty": -3.79}, "HSE06-D3(BJ)": {"highest_filled": -8.59, "lowest_empty": -2.95}}, "dipole_e_Å": -0.13, "positions_Å": "La13 7.55 -1.01 14.20; La14 10.91 -3.13 16.05; La20 10.91 5.31 16.05; La21 7.55 3.19 14.20; La22 10.70 1.09 15.81; Cl56 12.92 -1.00 16.36; Cl64 12.70 1.09 13.69; Cl74 12.92 3.19 16.36; Cl82 9.87 -0.95 17.65; Cl86 9.87 3.13 17.65; O94 10.06 3.33 14.61; H95 10.49 3.38 13.75; O96 8.26 1.09 15.45; H97 7.81 1.09 16.31; O98 10.06 -1.14 14.61; H99 10.49 -1.20 13.75"}, {"state": "H₂O", "formula": "H₂O", "bonded_neighbours_Å": {"H1": "O2 0.96"}, "bader_charges_e": {"H1": 0.57, "O2": -1.14}}, {"state": "HCl", "formula": "HCl", "bonded_neighbours_Å": {"H1": "Cl2 1.28"}, "bader_charges_e": {"H1": 0.29, "Cl2": -0.29}}, {"state": "the surface without its La atom and 3 Cl", "formula": "La₂₃Cl₆₉", "other_starts_relaxed_by_dft_lie_higher_by_eV": [0.01, 0.19, 0.56], "bonded_neighbours_Å": {"Cl55": "La13 2.77, La14 2.88", "Cl73": "La21 2.77, La20 2.88", "Cl63": "La17 2.80, La16 2.80", "Cl85": "La20 2.76, La16 2.98", "Cl81": "La14 2.76, La17 2.98", "La14": "Cl81 2.76, Cl54 2.85, Cl55 2.88, Cl59 2.89, Cl82 2.90, Cl56 2.90, Cl76 2.94", "La20": "Cl85 2.76, Cl61 2.85, Cl73 2.88, Cl84 2.89, Cl68 2.89, Cl70 2.90, Cl69 2.93", "La16": "9 Cl at 2.80 to 3.09"}, "gap_eV": {"r²SCAN+rVV10": 4.16, "HSE06-D3(BJ)": 5.48}, "dipole_e_Å": 0.16, "positions_Å": "La14 18.58 9.74 15.98; La16 22.20 16.32 14.21; La20 18.58 18.67 15.98; Cl55 17.50 12.23 15.02; Cl63 20.38 14.20 14.05; Cl73 17.50 16.18 15.02; Cl81 20.50 11.62 16.61; Cl85 20.50 16.79 16.61"}, {"state": "La(OH)₃", "formula": "LaH₃O₃", "bonded_neighbours_Å": {"La1": "O2 2.15, O6 2.15, O4 2.15"}, "bader_charges_e": {"La1": 2.19, "O2": -1.3, "O4": -1.3, "O6": -1.3}, "homo_lumo_gap_eV": {"r²SCAN+rVV10": 5.37, "HSE06-D3(BJ)": 5.97}, "positions_Å": "La1 8.68 8.42 8.83; O2 10.66 7.65 9.16; H3 11.53 7.24 9.16; O4 7.13 6.94 8.69; H5 6.52 6.23 8.48; O6 8.56 10.00 7.36; H7 8.55 10.58 6.60"}, {"state": "LaCl₃", "formula": "LaCl₃", "bonded_neighbours_Å": {"La1": "Cl3 2.58, Cl4 2.58, Cl2 2.58"}, "bader_charges_e": {"La1": 2.07, "Cl4": -0.69}}]}, "run_times": ["r²SCAN+rVV10 relaxation in our DFT code, with the learned potential PET-MAD choosing the steps, 18 runs (92 to 99 atoms): 38 to 259 s each on 16 vCPUs (AMD EPYC, AMD EPYC 9755, Intel Xeon).", "r²SCAN+rVV10 single point in our DFT code, with a search for lower electronic states, 18 runs (92 to 99 atoms): 76 to 349 s each on 16 vCPUs (AMD EPYC, AMD EPYC 9755, Intel Xeon).", "search for low forms with the learned potential PET-MAD and D3(BJ), 9 runs (92 to 99 atoms): 737 to 2,479 s each on 16 vCPUs (AMD EPYC, Intel Xeon).", "search for low forms with the learned potential PET-MAD and D3(BJ) (96 atoms): 1,406 s on 32 vCPUs (AMD EPYC).", "rev-vdW-DF2 single point in our DFT code, with a search for lower electronic states, 5 runs (92 to 99 atoms): 58 to 215 s each on 16 vCPUs (AMD EPYC, AMD EPYC 9755, Intel Xeon).", "RPBE single point in our DFT code, with a search for lower electronic states, 5 runs (92 to 99 atoms): 40 to 171 s each on 16 vCPUs (AMD EPYC, AMD EPYC 9755).", "HSE06-D3(BJ) single point in our DFT code, with a search for lower electronic states, 3 runs (92 to 96 atoms): 18 to 22 s each on one H200.", "ωB97M-V single point in our DFT code, with a search for lower electronic states, 3 runs (96 to 99 atoms): 46 to 58 s each on one H100.", "HSE06-D3(BJ) single point in our DFT code, with a search for lower electronic states, 2 runs (98 to 99 atoms): 19 s each on one H100.", "search for a molecule's low forms with the learned potential OrbMol-v2, 4 runs (2 to 7 atoms): 8 to 19 s each on 8 vCPUs (AMD EPYC).", "r²SCAN+rVV10 relaxation of a molecule in our DFT code, with the learned potential OrbMol-v2 choosing the steps, 4 runs (2 to 7 atoms): 13 to 43 s each on 16 vCPUs (AMD EPYC, Intel Xeon).", "r²SCAN+rVV10 single point of a molecule in our DFT code, with a search for lower electronic states, 4 runs (2 to 7 atoms): 32 to 62 s each on 8 vCPUs (AMD EPYC).", "rev-vdW-DF2 single point of a molecule in our DFT code, with a search for lower electronic states, 4 runs (2 to 7 atoms): 18 to 53 s each on 8 vCPUs (AMD EPYC).", "RPBE single point of a molecule in our DFT code, with a search for lower electronic states, 4 runs (2 to 7 atoms): 9 to 104 s each on 8 vCPUs (AMD EPYC, Intel Xeon).", "HSE06-D3(BJ) single point of a molecule in our DFT code, with a search for lower electronic states, 3 runs (2 to 4 atoms): 17 to 31 s each on 8 vCPUs (AMD EPYC).", "ωB97M-V single point of a molecule in our DFT code, with a search for lower electronic states, 3 runs (2 to 4 atoms): 60 to 78 s each on 8 vCPUs (AMD EPYC).", "ωB97M-V single point in our DFT code, with a search for lower electronic states, 2 runs (92 atoms): 45 to 48 s each on one H200.", "HSE06-D3(BJ) single point of a molecule in our DFT code, with a search for lower electronic states (7 atoms): 10 s on one H100.", "ωB97M-V single point of a molecule in our DFT code, with a search for lower electronic states (7 atoms): 16 s on one H100.", "r²SCAN+rVV10 single point of the bulk crystal in our DFT code, with a search for lower electronic states (8 atoms): 7 s on 16 vCPUs (AMD EPYC).", "rev-vdW-DF2 single point of the bulk crystal in our DFT code, with a search for lower electronic states (8 atoms): 5 s on 16 vCPUs (AMD EPYC).", "RPBE single point of the bulk crystal in our DFT code, with a search for lower electronic states (8 atoms): 5 s on 16 vCPUs (AMD EPYC).", "HSE06-D3(BJ) single point of the bulk crystal in our DFT code, with a search for lower electronic states (8 atoms): 97 s on 16 vCPUs (AMD EPYC).", "ωB97M-V single point of the bulk crystal in our DFT code, with a search for lower electronic states (8 atoms): 18 s on one H200."]}